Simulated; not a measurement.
{"formula": "CsPdCr2O8", "space_group": "P-3", "property": "Bader charges", "method": {"name": "r²SCAN, with Bader's analysis of the density", "program": "our DFT code", "known_error": "In our tests on over 100 crystals, our DFT code's and VASP's mean charges of an element differed by 0.01 e in the median, and by about 0.3 e at most, in perchlorates, where our DFT code's match a calculation with all the electrons."}, "notes": ["A Bader charge is not an oxidation state: in a salt it's usually smaller, and in an alloy it also counts how the atoms share the space.", "Our own script averages the atoms' charges, and gives any maximum of the density on a bond between two like atoms of a non-metal or metalloid to those atoms.", "The remaining notes are on the crystal's structure and ground state.", "r²SCAN can choose the wrong magnetic order, or give one to a crystal that really has none."], "caution": "The crystal's structure or ground state is in some doubt; see the notes after the results.", "values": {"mean_charges_e": {"Cs": 0.93, "Pd": 1.51, "Cr": 2.18, "O": -0.85}, "mean_basin_volumes_Å3": {"Cs": 34.7, "Pd": 11.8, "Cr": 7.4, "O": 16.1}}, "structure": {"cell": {"a": 5.157, "c": 8.524}, "sites": [["Cs", "1a", 0, 0, 0], ["Pd", "1b", 0, 0, 0.5], ["Cr", "2d", "1/3", "2/3", 0.2983], ["O", "2d", "1/3", "2/3", 0.11], ["O", "6g", 0.0498, 0.3401, 0.3571]], "relaxed_in": "r²SCAN", "starting_structure": "a calculated one from the Alexandria database"}, "ground_state": {"method": "r²SCAN", "program": "our DFT code", "energy_above_hull_meV_per_atom": 18, "magnetic_order": "antiferromagnetic"}, "notes_on_the_results": {"notes": ["The basins leave out 3% of the cell, where the density is under 0.001 electrons per bohr³.", "The remaining notes are on the crystal's structure and ground state.", "A distortion to a lower symmetry strains the crystal by up to 2.1% and shifts atoms by up to 0.08 Å, which is averaged out in the structure that is given.", "Without a U, the gap in r²SCAN of a compound with moments on an open d shell can be several times too narrow."]}, "run_times": {"this_property": ["Our DFT code, r²SCAN single point with Bader charges (24 atoms, 90 k-points, spin-polarised): 48 s on 16 vCPUs (Intel Xeon)."]}}